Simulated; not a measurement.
{"formula": "WSe2", "space_group": "P6_3/mmc", "property": "point defect", "of": {"defect": "Sb on Se's site"}, "method": {"name": "HSE06 supercell at one k-point, with the atoms relaxed from where r²SCAN+rVV10 left them after a search in PBEsol, and corrected for its size, with r²SCAN+rVV10's changes of energy in a larger supercell of 114 atoms", "program": "VASP 6.6.1, with our DFT code for the band gap and the permittivities, and pydefect 0.10.1 for the correction", "known_error": "Only two deep acceptors' levels were checked, which were 0.06 and 0.13 eV deeper than measured; those tests had no larger supercell and no relaxation in the hybrid. This method failed a later check on impurities of many sorts, though it would have passed without the cases in Ge. It missed 11 of 52 measured levels, and we allowed at most a fifth. With each missed one put at a band edge, it was off by 17% of the gap on average, and a guess of mid-gap by 24%. That leaves out 54 more, which it hadn't settled or hadn't been run for. Of the 33 in hosts other than Ge it missed 2, and was off by 9%, against that guess's 24%."}, "notes": ["Charges from +1 to −1 were calculated, in a supercell of 54 atoms whose images lie 9.9 Å apart. There, at one mean-value k-point, away from Γ, VASP relaxed ten defect structures with PBEsol, and then, with r²SCAN+rVV10, the best at each charge that the defect held. A relaxation stops, often at its first step in the second functional, once it is predicted to gain under 4 meV more in the first or 8 meV in the second, and that gain is counted. One that runs out of steps may have up to 50 meV left. The size correction (after Kumagai and Oba) uses a static permittivity of 6.4 to 14.6 by axis.", "Only the nearest neighbours are listed, so longer bonds may be left out.", "The remaining notes are on the crystal's structure and ground state.", "The gap in r²SCAN+rVV10 is typically 20 to 30% too narrow, by our tests."], "caution": "Some of these results are doubtful; see the notes after them.", "values": {"host_band_gap_eV": 1.52, "stable_charges": [0, -1], "transition_levels": [{"charges": "0/-1", "above_valence_band_eV": null, "below_conduction_band_eV": null}]}, "structure": {"cell": {"a": 3.3, "c": 13.149}, "sites": [["W", "2c", "1/3", "2/3", 0.25], ["Se", "4f", "1/3", "2/3", 0.6233]], "relaxed_in": "r²SCAN+rVV10", "starting_structure": "a measured one from the Crystallography Open Database"}, "ground_state": {"method": "r²SCAN+rVV10", "program": "our DFT code", "energy_above_hull_meV_per_atom": 0, "magnetic_order": "none"}, "notes_on_the_results": {"notes": ["VASP then relaxed the perfect cell and three of the defect's structures in HSE06, on the same lattice but without dispersion forces. The perfect cell's atoms moved by up to 0.02 Å, which gained 0.13 eV, and the defect's structures were given the same moves beforehand. The valence-band top is the perfect cell's highest level, moved by r²SCAN's step from its k-point to the true top. The gap of 1.52 eV is HSE06's by our DFT code on r²SCAN's structure, plus the 0.02 eV by which relaxing widened it at the cell's k-point. These values leave out spin–orbit coupling, which narrows the ground state's gap by 0.08 eV.", "A carrier is widely spread in the hybrid. In so small a cell its exchange with itself and the size correction then make its level too deep, so that isn't settled. In our tests such acceptors came out 0.15 to 0.35 eV deeper than measured.", "With r²SCAN+rVV10, VASP also relaxed the states that are stable or nearly so in a larger supercell, of 114 atoms whose images lie 14.4 Å apart, and corrected them likewise. That changed their energies by +0.03 eV at +1, 0.00 eV at 0 and −0.03 eV at −1. HSE06 wasn't run in that cell, and its energies at those charges are given the same changes.", "As the Fermi level rises through the gap, the defect's charge goes from 0 to −1. (0/−1) isn't settled, and came out 0.17 eV above the valence-band top and 1.35 eV below the conduction-band bottom. No positive state was found to be stable in the gap (though the crossing (+1/0) lies only 0.07 eV inside the valence band).", "Counting from the valence-band top, the study from r²SCAN+rVV10's energies, in HSE06's gap of 1.50 eV on r²SCAN's structure, has (0/−1) shallow, about 0.093 eV from the valence-band top by a hydrogen-like model.", "At a charge of −1, it has 3 W at 2.72 Å and 2 Se at 3.31 Å, where Se had 3 W at 2.52 Å and 2 Se at 3.30 Å, and lies 0.3 Å off the site. At a charge of 0, with one unpaired electron and 57% of the atoms' spin on six W, it has 3 W at 2.70 to 2.73 Å, where Se had 3 W at 2.52 Å, and lies 0.3 Å off the site.", "The defect's own relaxation in HSE06 gained 0.00 eV at +1, 0.00 eV at 0 and 0.00 eV at −1. At a charge of 0 a carrier has a wide orbital, which in so small a cell gains up to 0.12 eV too much by exchange with itself, so it may be bound that much less.", "The following capture's numbers are only for information, and aren't settled, since its level isn't. At a charge of 0 the defect can capture an electron from the conduction-band bottom, which frees 1.35 eV. The atoms then move, by 0.6 amu^½ Å in mass-weighted distance, and give 0.01 eV to phonons, so the emission peaks at 1.33 eV. They relax too little within the cell for the phonons' energy to be told from noise, but by a classical estimate the band is 0.06 eV wide at half its height at 300 K. As it came, that energy is 24 meV, for a Huang–Rhys factor of 0.6, which is only for information. The two states' parabolas cross 31.6 eV up, which is the classical barrier to capture without light. Any error in HSE06's gap passes into these energies.", "The functionals r²SCAN+rVV10 and HSE06 agree that this defect can turn negative (an acceptor level), and that it is stable at a charge of 0 and −1. A level counts here however deep it is, and needn't dope the crystal. No level has a value in two of them. These results aren't independent: the hybrid starts from r²SCAN+rVV10's structures and spins and tries no other charge, and r²SCAN+rVV10 takes HSE06's band edges. The defect wasn't calculated in DD-RSH-CAM.", "Across a series of dopants on Se's site in this crystal, r²SCAN+rVV10 and HSE06 mostly agree on the trend of the levels that both give as values. Among 6 dopants, 19 pairs of those levels have the same charges and lie at least 5% of the gap apart in some functional, and both put 18 of these pairs in the same order. That leaves out any level that one of them doesn't settle, on which they may agree less. On whether a dopant can turn positive, negative, both or neither anywhere in the gap, they agree for 8 of the 8 whose stable charges both give. DD-RSH-CAM has too few of those levels to be compared."]}, "run_times": {"this_property": ["Our DFT code, r²SCAN single point, 2 runs (6 atoms): 4 s (363 k-points) and 6 s (98 k-points) on 4 vCPUs.", "Our DFT code, r²SCAN single point with band energies, 3 runs (6 atoms): from 4 s (98 k-points, bands at 27 k-points) to 15 s (243 k-points, bands at 4 k-points) on 4 vCPUs, summing to 28 s.", "Our DFT code, HSE06 single point with band energies (6 atoms, 128 k-points, bands at 3 k-points): 21 s on 16 vCPUs (AMD EPYC).", "Our DFT code, r²SCAN DFPT Γ-point phonons, permittivity and Born charges with their ground state (6 atoms, 128 k-points, further k-points of its own for the field's response): 44 s on 4 vCPUs (AMD EPYC 9R45).", "pydefect, finite-size charge corrections, 18 runs: 2 to 3 s each on 4 vCPUs, summing to 42 s.", "Its runs, timed or not, include those on the perfect crystal, and the semilocal search for the defect's structures."]}}